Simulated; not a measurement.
{"formula": "Mn3FeN4", "space_group": "I-42m", "property": "magnetocrystalline anisotropy and orbital moments", "method": {"name": "r²SCAN with spin–orbit coupling, in the projected form, by second variation, summed by tetrahedra, without the spins' canting", "program": "dft", "known_error": "On 20 ferromagnetic metals in our tests, given their measured structures and orders, it had the measured easy direction for 16 and the anisotropy constant within a factor of two for 10, but another order can reverse its sign. r²SCAN has no unique form for spins that can tilt. On 60 random magnets with small cells, in the DFT code but with smearing, older PAW data and coarser k-meshes, the spin–orbit part in its multicollinear form, which we trust less, differed from the projected form's by a median of 21%, and had the other sign for 6."}, "notes": ["The anisotropy is for 0 K, and includes the dipolar energy. We haven't tested the orbital moments against measurements.", "The remaining notes are on the crystal's structure and ground state.", "r²SCAN can give a metal moments that are too large, or that the real one lacks, and can choose the wrong order.", "r²SCAN's large moments on Mn made several metals' volumes over 5% too large in our tests."], "values": {"anisotropy_constant_MJ_per_m3": -0.55, "anisotropy_energy_meV_per_magnetic_atom": -0.075, "easy_plane_at_right_angles_to": "c", "direction_is_clear_of_the_k_point_error": true, "field_that_turns_it_out_of_the_plane_T": 1.5, "spin_magnetisation_T": 0.92, "orbital_moments_μB": {"spins along c": {"Mn1": -0.009, "Mn2": -0.002, "Fe": 0.024}, "spins along a": {"Mn1": -0.008, "Mn2": -0.007, "Fe": 0.025}}}, "structure": {"cell": {"a": 4.427, "c": 8.998}, "sites": [["Mn", "2a", 0, 0, 0], ["Mn", "4d", 0, 0.5, 0.25], ["Fe", "2b", 0, 0, 0.5], ["N", "8i", 0.252, 0.252, 0.377]], "relaxed_in": "r²SCAN", "starting_structure": "a calculated one from the Alexandria database"}, "ground_state": {"method": "r²SCAN", "program": "dft", "energy_above_hull_meV_per_atom": 69, "magnetic_order": "ferrimagnetic"}, "notes_on_the_results": {"notes": ["In the calculated order, spins are opposed in all of the Fe–Mn1 pairs at 3.13 Å and in none of the Mn2–Mn2 pairs at 3.13 Å. An element's sites are numbered as they come in the structure. The real crystal's pattern can be another.", "Spin–orbit coupling is added to the collinear state by second variation. In r²SCAN the spin moments within atomic spheres are Mn1 2.89, Mn2 3.09, Fe −2.86, N −0.13 μB. The magnetic atoms are taken to be those of Mn1, Mn2 and Fe.", "The spins lie in the plane at right angles to c. Along c they cost 0.075 meV per magnetic atom more, so K = −0.55 MJ/m³, to within about 0.03 from the k-points and how they are summed.", "In meV per magnetic atom, the energy along a less that along c is made of −0.065 from spin–orbit coupling in second variation with smearing, −0.001 from removing the smearing and −0.010 from the dipolar fields between the atoms (without a sample's shape). Half the change in each element's spin–orbit energy is Mn −0.055, Fe −0.011, N +0.001. That splits what two elements cause together equally between them, and would add up to the first part if second order were exact.", "Orbital moments are means over a site's atoms, projected on orthogonalised (Löwdin) atomic orbitals, in second variation, and positive where parallel to the atom's spin.", "As a magnet it has no easy axis, and so no magnetic hardness.", "The dipolar part is summed over the spin density of the run without spin–orbit coupling. It leaves out each atom's field on itself, taking an atom to be all the points that lie nearest to it. With touching spheres as the atoms, it would be −0.011 meV per magnetic atom, in place of −0.010.", "In its projected form, r²SCAN sees the spin density only along the direction that is being tested, so a tilt of the spins away from that direction has no exchange field. Symmetry lets the spins cant when they lie along some of these directions. The projected form leaves out the energy of that canting, which can exceed the whole anisotropy, and reverse its sign.", "The finest k-mesh has 3,456 points. The directions' energies are summed on it by tetrahedra, which have no smearing but converge more slowly with the k-mesh. The density, the spin and orbital moments and the elements' shares have a Gaussian smearing of 0.1 eV. The PAW data and the cutoff, of 561 eV, are the defaults of the DFT code."]}, "run_times": {"this_property": ["r²SCAN single point (8 atoms, 432 k-points, spin-polarised): 13 s on 4 vCPUs (Intel Xeon).", "NumPy and SciPy, dipolar sum over the spin density: 3 s on 4 vCPUs (Intel Xeon).", "r²SCAN single point with force-theorem magnetic anisotropy, continued from the converged state (8 atoms, 432 k-points, 3,456-point k-mesh for the non-self-consistent bands, spin-polarised): 2.0 min on 4 vCPUs (Intel Xeon).", "Together these used 9.0 vCPU-minutes."]}}